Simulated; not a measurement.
{"formula": "Sc5As4Te", "space_group": "Immm", "property": "surface energy and work function", "of": {"face": "(0 0 1)", "termination": "half a plane of ScTe, with As at 1.96 Å beneath it as cut"}, "method": {"name": "r²SCAN on a slab", "program": "dft", "known_error": "In our r²SCAN tests, work functions were 0.2 eV too low on average and up to 0.7 (37 faces of 16 crystals), and five elements' mean surface energies within 21% of measurement; compounds' are untested."}, "notes": ["The surface stress is rough: in our test on one face of a metal, it went from 0.8 to 1.9 N/m with the mesh and the thickness.", "The cut leaves half of one plane on each side, and a face that ends in a whole plane can have very different values.", "The cut breaks 9.2 Sc–As (2.77 Å) and 9.2 Sc–Te (2.96 Å) bonds per nm², for the two new faces together.", "The slab is bare and stoichiometric. A learned potential (PET-OMat) chose its cut and starting positions, from which r²SCAN relaxed it. A reconstruction may have been missed, and no other thickness was tried.", "The values leave out spin–orbit coupling."], "structure": {"cell": {"a": 3.915, "b": 5.574, "c": 19.673}, "sites": [["Sc", "2a", 0, 0, 0], ["Sc", "4i", 0, 0, 0.1982], ["Sc", "4i", 0, 0, 0.3873], ["As", "4j", 0.5, 0, 0.0997], ["As", "4j", 0.5, 0, 0.2963], ["Te", "2d", 0.5, 0, 0.5]], "relaxed_in": "r²SCAN", "starting_structure": "a calculated one from the Alexandria database", "slab": {"atoms": 40, "thickness_A": 19.7, "surface_cell": {"a": 5.57, "b": 7.83, "gamma": 90.0}}}, "values": {"surface_energy_J_per_m2": 0.73, "work_function_eV": 3.52, "tensile_surface_stress_averaged_over_directions_N_per_m": 1.4, "outer_atoms_move_out_from_slab_middle_A": {"Sc": -0.44, "Te": 0.22}}, "ground_state": {"method": "r²SCAN", "program": "dft", "energy_above_hull_meV_per_atom": 31, "magnetic_order": "none"}, "run_times": {"this_property": ["The learned potential PET-OMat, first guess at the structure, which DFT may not use (10 atoms): 8 s on 4 vCPUs (Intel Xeon).", "The learned potential PET-OMat, screening and relaxations of candidate slabs, 3 runs (at most 112 atoms): from 37 s (1 face) to 3.4 min (14 faces) on 16 vCPUs (AMD EPYC), summing to 5.0 min.", "r²SCAN relaxation in a fixed cell (40 atoms, 20 k-points, cell with vacuum, 4 steps): 2.8 min on 4 vCPUs (Intel Xeon 6975P-C).", "r²SCAN relaxation in a fixed cell (40 atoms, 35 k-points, cell with vacuum, 4 steps): 32 s on 16 vCPUs (AMD EPYC).", "r²SCAN single point, 2 runs (40 atoms, cell with vacuum): 4 s (42 k-points) and 4 s (70 k-points) on one H100 GPU.", "r²SCAN single point (10 atoms, 1,008 k-points): 90 s on 4 vCPUs (Intel Xeon 6975P-C).", "r²SCAN single point (20 atoms, 490 k-points): 52 s on 16 vCPUs (AMD EPYC).", "r²SCAN relaxation in a fixed cell (60 atoms, 20 k-points, cell with vacuum, 4 steps): 1.9 min on 16 vCPUs (AMD EPYC).", "r²SCAN single point, 2 runs: 83 s (20 atoms, 546 k-points) and 2.1 min (60 atoms, 42 k-points, cell with vacuum) on 16 vCPUs (AMD EPYC).", "Together these used 3.4 vCPU-hours and 8 s of an H100.", "These runs were for 3 cuts of its faces together."]}}